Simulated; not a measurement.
{"formula": "Ca2SiO4", "space_group": "C2/c", "property": "orbital make-up of the electronic states", "method": {"name": "r²SCAN, with Löwdin's projections of the states", "program": "our DFT code", "known_error": "In our tests on 61 crystals, our DFT code and VASP agreed within 0.05 eV on a centre and 1 point on a share nine times in ten, but another choice of orbitals often changes a share by 10 to 60% of itself, and typically moves a centre by 0.1 eV, or by 0.3 for an early metal's d and 0.7 for a metal's p."}, "notes": ["Our DFT code projects the states on free atoms' orbitals, made orthogonal by Löwdin's method, and our own script averages over energy, so counts and shares are approximate.", "A shell's centre is the mean energy of the middle 80% of its filled states, over all its element's atoms, and its marks are the means around their 10% and 90% points. Its count includes its share of the bonds, so a formally empty shell has one too.", "What a shell has below the lowest energy that is counted, as in the 2s bands of N, O and F, is left out, so its count can be short.", "Energies are from the valence-band top, and states are counted down to −12 eV. A shell may have gaps between its marks, so its centre is a mean and needn't be a level. Weight in a distant band can pull a mark far out, and the centre too.", "The shares of the highest filled and the lowest empty state are means over any states that are degenerate with them. Those within 0.3 eV can differ, since a flatter band nearby can outweigh that state.", "The empty d shell of Ca is projected on for the shares, and not for the counts.", "The d shell of Ca is wide enough to take in part of the neighbours' states, so its weight in the filled states can be too high.", "The remaining notes are on the crystal's structure and ground state.", "The gap in r²SCAN is typically 20 to 30% too narrow, by our tests."], "caution": "Some of these results are doubtful; see the notes after them.", "values": {"filled_shells": {"Si 3p": {"electrons_per_atom": 0.9, "centre_eV": -3.31, "lower_mark_eV": -3.7, "upper_mark_eV": -2.1}, "O 2p": {"electrons_per_atom": 5.3, "centre_eV": -1.75, "lower_mark_eV": -4.0, "upper_mark_eV": -0.3}}, "shares_within_0.3_eV_of_the_valence_band_top_percent": {"O 2p": 95, "Ca 3d": 3, "the rest": 2}, "shares_within_0.3_eV_of_the_conduction_band_bottom_percent": {"Ca 3d": 14, "O 2p": 4, "the rest": 82}, "shares_of_the_highest_filled_state_percent": {"O 2p": 97, "Ca 3d": 2, "the rest": 1}, "shares_of_the_lowest_empty_state_percent": {"Ca 3d": 12, "O 2p": 2, "the rest": 86}}, "structure": {"cell": {"a": 5.763, "b": 10.987, "c": 6.562, "beta": 114.68}, "sites": [["Ca", "4e", 0, 0.0963, 0.25], ["Ca", "4e", 0, 0.803, 0.25], ["Si", "4e", 0, 0.378, 0.25], ["O", "8f", 0.0436, 0.2844, 0.0727], ["O", "8f", 0.2358, 0.0445, 0.6381]], "relaxed_in": "r²SCAN", "starting_structure": "a calculated one from the Alexandria database"}, "ground_state": {"method": "r²SCAN", "program": "our DFT code", "energy_above_hull_meV_per_atom": 52, "magnetic_order": "none"}, "notes_on_the_results": {"notes": ["The rest of the states lies in shells that aren't named, such as most elements' outer s, or in no orbital, as between the atoms. At the conduction-band bottom it is so large that the named shells are a poor description. Most metals' empty p shells aren't projected on, so their neighbours' counts and shares take in part of that weight.", "The remaining notes are on the crystal's structure and ground state.", "The crystal lies 52 meV per atom above another structure of this formula, a measured one (COD 9014595) in space group Pnma."]}, "run_times": {"this_property": ["Our DFT code, r²SCAN single point with density of states, 2 runs (14 atoms, 180 k-points, 1,440-point k-mesh for the density of states): 26 to 32 s each on 16 vCPUs (AMD EPYC).", "Of these, the runs added for the analysis of the shells (methods run: r²SCAN) used 6.9 vCPU-minutes.", "Of these, the runs added for the analysis of the band edges (methods run: r²SCAN) used 8.5 vCPU-minutes.", "A calculation may also rest on runs that weren't added for it."]}}